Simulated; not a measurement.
{"formula": "Y2RuAg", "space_group": "Fm-3m", "property": "plasma frequency and Fermi velocity", "method": {"name": "r²SCAN", "program": "The DFT code and BoltzTraP2 26.3.1", "known_error": "In our tests on 28 metals, its plasma frequencies missed the measured ones by 13% in the median and were mostly too high, most of all in the magnets Fe and FeSn, at 1.7 and 2.6 times the measured."}, "notes": ["BoltzTraP2 interpolated the bands from 220 irreducible k-points. The sums over the Fermi surface are at 300 K, without spin–orbit coupling. The plasma frequency is Drude's, unscreened. All electrons are taken to have one mean free path λ, which isn't calculated. Correlations that make electrons heavier are left out."], "values": {"plasma_frequency_eV": 5.06, "rms_fermi_velocity_1e5_m_per_s": 6.24, "resistivity_times_mean_free_path_1e-16_ohm_m2": 12.2}, "structure": {"cell": {"a": 6.995}, "sites": [["Y", "8c", 0.25, 0.25, 0.25], ["Ru", "4a", 0, 0, 0], ["Ag", "4b", 0.5, 0.5, 0.5]], "relaxed_in": "r²SCAN", "starting_structure": "a calculated one from the Open Quantum Materials Database"}, "ground_state": {"method": "r²SCAN", "program": "dft", "energy_above_hull_meV_per_atom": 58, "magnetic_order": "none"}, "notes_on_the_results": {"notes": ["On their own k-mesh, these sums have 0.54 states per eV and atom at the Fermi level.", "The remaining notes are on the crystal's structure and ground state.", "The crystal lies 58 meV per atom above another structure of this formula, one from OQMD in space group P4/mmm."]}, "run_times": {"this_property": ["r²SCAN single point with band energies, 5 runs (4 atoms, 8×8×8 k-mesh): from 5 s (bands at 45 k-points) to 17 s (bands at 320 k-points) on 4 vCPUs (Intel Xeon), summing to 56 s.", "BoltzTraP2, band interpolation and Boltzmann transport, 3 runs (4 atoms, 2 bands): from 5 s (220 irreducible k-points) to 8 s (45 irreducible k-points) on 4 vCPUs (AMD EPYC), summing to 20 s.", "Together these used 5.1 vCPU-minutes."]}}